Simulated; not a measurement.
{"formula": "Ca2In3Sn", "space_group": "Pmm2", "property": "plasma frequency and Fermi velocity", "method": {"name": "r²SCAN", "program": "The DFT code and BoltzTraP2 26.3.1", "known_error": "In our tests on 28 metals, its plasma frequencies missed the measured ones by 13% in the median and were mostly too high, most of all in the magnets Fe and FeSn, at 1.7 and 2.6 times the measured."}, "notes": ["BoltzTraP2 interpolated the bands from 1482 irreducible k-points. The sums over the Fermi surface are at 300 K, without spin–orbit coupling. The plasma frequency is Drude's, unscreened. All electrons are taken to have one mean free path λ, which isn't calculated. Correlations that make electrons heavier are left out."], "values": {"plasma_frequency_eV": 5.39, "rms_fermi_velocity_1e5_m_per_s": 8.08, "resistivity_times_mean_free_path_1e-16_ohm_m2": 14.6, "lowest_plasma_frequency_eV": 5.0, "highest_plasma_frequency_eV": 5.94, "resistivity_times_mean_free_path_along_best_axis_1e-16_ohm_m2": 12.9, "resistivity_times_mean_free_path_along_worst_axis_1e-16_ohm_m2": 16.2}, "structure": {"cell": {"a": 3.581, "b": 5.114, "c": 8.814}, "sites": [["Ca", "1a", 0, 0, 0], ["Ca", "1b", 0, 0.5, 0.4912], ["In", "1c", 0.5, 0, 0.3331], ["In", "1c", 0.5, 0, 0.6656], ["In", "1d", 0.5, 0.5, 0.8243], ["Sn", "1d", 0.5, 0.5, 0.1595]], "relaxed_in": "r²SCAN", "starting_structure": "a calculated one from the Alexandria database"}, "ground_state": {"method": "r²SCAN", "program": "dft", "energy_above_hull_meV_per_atom": 118, "magnetic_order": "none"}, "notes_on_the_results": {"notes": ["The plasma frequency is 5.94 eV along a, 5.19 along c and 5.00 along b, with a root mean square of 5.39.", "The resistivity times λ is 12.9 × 10⁻¹⁶ Ω m² along a, 15.2 along b and 16.2 along c, with a harmonic mean of 14.6."]}, "run_times": {"this_property": ["r²SCAN single point with band energies (6 atoms, 288 k-points, bands at 92 k-points): 20 s on 4 vCPUs (AMD EPYC).", "r²SCAN single point with band energies, 6 runs (6 atoms, 288 k-points): from 12 s (bands at 320 k-points) to 43 s (bands at 560 k-points) on 16 vCPUs, summing to 2.3 min.", "BoltzTraP2, band interpolation and Boltzmann transport, 4 runs (6 atoms, 5 bands): from 12 s (92 irreducible k-points) to 20 s (1,482 irreducible k-points) on 4 vCPUs (AMD EPYC), summing to 59 s.", "Together these used 42 vCPU-minutes."]}}